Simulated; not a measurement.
{"material": "amorphous Ge₄₁Te₃₃S₂₆", "family": "selector and phase-change alloys", "design": {"base": "Ge", "second": "Te", "second_percent": 33, "third": "S", "third_percent": 26, "fourth": null, "fourth_percent": 0}, "nominal_atomic_percent": {"Ge": 41.0, "S": 26.0, "Te": 33.0}, "method": "One cell of this glass, which learned potentials quenched from the melt and DFT then relaxed. One cell's values scatter about the glass's. The melts were cooled under a load, which was chosen to bring six trial glasses near their measured densities. So fast a quench leaves more disorder than a real glass has, and the composition may really crystallise or unmix. VASP then calculated the cells in r²SCAN+rVV10 at one k-point, without spin. A cell counts as relaxed if no force is over 0.15 eV/Å. A learned potential proposes how the ions follow a strain or a field, and directions in which it slides are pinned. That can leave one cell's modulus a fifth too high. The moduli are Voigt's averages, an upper bound. Neighbours are counted within 0.4 Å of the sum of their covalent radii but not across four-membered rings, and their means are over the atoms. The mean bond length averages each kind of bond's median. The formation energy is from the elements' crystals and molecules, whose runs had their own cutoff and k-meshes, with no correction. The electrons' responses are plain r²SCAN's. The spectrum is of independent electrons on a finer mesh, with the empty bands raised by HSE06's shift. Tauc's line is fitted where α is 100,000 to 400,000 per cm. The index is at 1550 nm, from that spectrum alone. The index leaves out the defects' absorption, below the Tauc gap or under 0.25 eV in r²SCAN. A nearly gapless cell's index can be a fifth from the others'.", "check_against_measurements": {"summary": "Against measurements on chalcogenide films and glasses, this method's mean error, and its root-mean-square error in a change, were: density 3% low and 4% (32 cases, and 1 with no value); Young's modulus 14% low and 20% (32 cases); index 7% high and 11% (18 cases); dielectric constant κ 4% high and 24% (8 cases, and 2 with no value); Tauc gap 22% low and 29% (27 cases). Over amorphous materials of all sorts, they were 1% high and 2% for 50 bond lengths, and 1% high and 13% for 53 coordination numbers. Between like materials the Tauc gap did no better than predicting no change. There were too few cases to judge dielectric constant κ. No formation energy or thermal conductivity was compared.", "properties": {"density": {"bar": "met", "least_change_taken_as_resolved": "10%"}, "Young's modulus": {"bar": "missed, with an error in a change of 20%, against a bar of 13% and 44% for predicting no change", "least_change_taken_as_resolved": "22%"}, "refractive index": {"bar": "missed, with an error in a change of 11%, against a bar of 3.5% and 22% for predicting no change", "least_change_taken_as_resolved": "13%"}, "mean bond length": {"bar": "missed, with an error in a change of 2.7% among films, against a bar of 2% and 22% for predicting no change", "least_change_taken_as_resolved": "4%"}, "mean coordination number": {"bar": "missed, with an error in a change of 13% (15% among films), against a bar of 10% and 69% for predicting no change", "least_change_taken_as_resolved": "17%"}}, "failed": {"Tauc gap, between like materials": "an error in a change of 29%, against a bar of 9% and 24% for predicting no change"}}, "atoms_in_the_cell": {"Ge": 41, "S": 26, "Te": 33}, "density_g_per_cm3": 4.473, "youngs_modulus_gpa": 23.668, "mean_coordination": 2.84, "mean_bond_length_angstrom": 2.499, "formation_energy_ev_per_atom": -0.069, "bulk_modulus_gpa": 18.472, "shear_modulus_gpa": 9.199, "failures": [], "structure_from_the_learned_potential": {"cubic_cell_side_angstrom": 14.34, "positions_angstrom": {"Ge": [[5.199, 4.531, 8.705], [12.221, 12.249, 5.402], [9.832, 0.615, 5.182], [10.036, 3.703, 8.556], [2.012, 3.775, 8.412], [7.98, 4.227, 10.947], [12.055, 2.817, 2.824], [3.758, 13.68, 5.291], [3.671, 8.521, 14.109], [8.545, 5.942, 1.075], [8.147, 10.525, 5.719], [11.168, 6.934, 7.028], [14.095, 8.172, 1.113], [6.605, 11.813, 13.635], [13.531, 4.808, 1.273], [9.005, 12.391, 12.959], [12.032, 13.324, 11.094], [2.492, 4.403, 10.851], [4.946, 2.138, 10.089], [2.68, 2.626, 1.686], [7.148, 12.586, 6.945], [0.909, 0.327, 3.293], [0.996, 9.546, 7.109], [5.932, 0.71, 3.591], [10.255, 9.048, 2.339], [0.145, 11.676, 8.206], [2.74, 6.721, 1.56], [4.482, 5.191, 12.351], [8.38, 2.84, 2.54], [3.303, 12.37, 13.213], [14.244, 6.507, 9.466], [4.935, 11.861, 1.855], [4.97, 9.554, 6.433], [5.464, 4.715, 2.234], [12.037, 10.221, 6.912], [11.694, 10.53, 13.71], [6.919, 6.259, 8.323], [11.671, 14.106, 8.407], [1.404, 0.401, 10.187], [11.58, 14.209, 0.183], [11.622, 4.35, 10.48]], "S": [[12.23, 3.115, 0.607], [10.116, 3.423, 3.832], [4.792, 2.982, 0.947], [12.656, 6.61, 0.374], [7.866, 6.385, 10.357], [13.491, 8.554, 6.27], [5.163, 13.454, 0.147], [5.519, 12.655, 3.887], [6.346, 6.447, 1.135], [8.583, 3.77, 0.571], [0.94, 7.31, 2.799], [3.762, 5.62, 3.312], [12.663, 10.701, 9.036], [6.492, 9.292, 4.815], [8.181, 2.688, 9.351], [10.289, 12.16, 0.513], [13.642, 13.505, 7.123], [9.3, 9.209, 0.309], [13.408, 4.481, 3.474], [6.795, 3.852, 3.814], [0.6, 5.547, 11.379], [9.87, 4.299, 12.117], [4.15, 6.045, 10.156], [6.678, 10.631, 1.221], [10.311, 13.003, 6.542], [6.094, 3.425, 11.975]], "Te": [[1.686, 12.153, 10.209], [2.716, 10.658, 1.17], [11.364, 2.113, 6.937], [9.555, 11.226, 3.671], [1.666, 8.406, 9.327], [12.572, 0.365, 3.534], [12.719, 9.962, 2.399], [9.826, 6.694, 3.263], [3.139, 1.136, 11.998], [5.085, 10.662, 11.907], [13.416, 1.413, 10.624], [9.511, 7.119, 13.343], [6.06, 8.757, 8.63], [9.912, 0.406, 12.232], [1.078, 8.805, 13.298], [4.581, 12.002, 7.378], [8.158, 13.062, 9.293], [2.225, 2.4, 4.229], [7.151, 0.785, 6.081], [10.04, 10.649, 11.42], [2.476, 1.253, 7.944], [5.84, 13.967, 10.503], [8.918, 5.352, 6.771], [2.758, 8.899, 5.271], [1.581, 12.412, 4.364], [1.57, 0.477, 0.744], [11.663, 7.069, 9.806], [14.018, 4.655, 7.663], [13.508, 12.683, 13.361], [1.59, 4.554, 0.228], [9.675, 9.214, 7.568], [8.203, 0.35, 2.106], [3.608, 4.875, 6.707]]}}, "structure_relaxed_by_dft": {"cubic_cell_side_angstrom": 14.387, "positions_angstrom": {"Ge": [[5.476, 4.443, 8.679], [11.836, 12.049, 5.08], [9.777, 0.586, 5.288], [10.176, 3.526, 8.736], [2.112, 3.656, 8.425], [8.001, 4.327, 10.933], [12.167, 2.803, 2.813], [3.68, 13.768, 5.321], [3.772, 8.718, 14.231], [8.627, 6.014, 1.053], [8.019, 10.496, 5.975], [11.582, 6.39, 7.071], [14.169, 8.224, 1.25], [6.588, 11.942, 13.667], [13.65, 4.841, 1.287], [8.994, 12.519, 12.925], [12.298, 13.495, 11.302], [2.637, 4.363, 10.799], [4.962, 2.192, 10.238], [2.742, 2.616, 1.542], [7.081, 12.809, 6.852], [0.887, 0.306, 3.19], [0.955, 9.577, 7.189], [5.924, 0.957, 3.6], [10.216, 9.135, 2.459], [14.329, 11.669, 8.199], [2.814, 6.835, 1.635], [4.544, 5.314, 12.309], [8.491, 2.916, 2.526], [3.192, 12.482, 13.364], [14.371, 6.437, 9.497], [4.985, 11.981, 1.94], [4.912, 9.718, 6.447], [5.534, 4.805, 2.177], [12.001, 10.052, 6.615], [11.562, 10.56, 13.851], [7.015, 6.354, 8.133], [11.708, 13.903, 8.376], [1.344, 0.326, 10.338], [11.441, 14.337, 0.311], [11.657, 4.314, 10.672]], "S": [[12.356, 3.146, 0.59], [10.238, 3.369, 3.866], [4.868, 3.069, 0.88], [12.694, 6.678, 0.507], [7.945, 6.445, 10.23], [13.622, 8.483, 6.237], [5.099, 13.532, 0.19], [5.528, 12.934, 3.901], [6.398, 6.472, 0.966], [8.714, 3.834, 0.549], [0.977, 7.337, 2.907], [3.858, 5.674, 3.338], [12.399, 10.66, 8.783], [6.282, 9.618, 4.704], [8.318, 2.568, 9.592], [10.149, 12.265, 0.508], [13.698, 13.512, 7.128], [9.373, 9.272, 0.343], [13.505, 4.491, 3.482], [6.912, 4.001, 3.764], [0.735, 5.508, 11.384], [9.853, 4.457, 12.21], [4.229, 5.973, 10.028], [6.729, 10.783, 1.242], [10.259, 12.951, 6.644], [6.146, 3.547, 12.05]], "Te": [[1.242, 12.08, 10.427], [2.76, 10.75, 1.367], [11.457, 1.974, 7.052], [9.409, 11.315, 3.756], [1.616, 8.462, 9.457], [12.633, 0.357, 3.562], [12.716, 10.039, 2.442], [9.602, 6.811, 3.385], [3.199, 1.028, 12.096], [4.972, 10.749, 12.043], [13.515, 1.549, 10.88], [9.594, 7.172, 13.344], [6.193, 8.931, 8.54], [10.026, 0.48, 12.241], [1.119, 8.83, 13.475], [4.457, 12.149, 7.429], [8.13, 13.227, 9.233], [2.289, 2.361, 4.083], [7.128, 1.062, 6.143], [10.047, 10.737, 11.442], [2.447, 1.103, 8.091], [5.89, 14.092, 10.596], [9.135, 5.067, 6.85], [2.71, 8.928, 5.386], [1.567, 12.469, 4.369], [1.462, 0.5, 0.572], [11.783, 6.937, 9.82], [14.187, 4.607, 7.644], [13.503, 12.811, 13.805], [1.655, 4.672, 0.229], [9.964, 8.476, 6.665], [8.167, 0.439, 2.109], [3.811, 4.507, 6.673]]}}, "run_times": ["melt and quench on a learned NEP in LAMMPS, and an anneal on PET-MAD-S 1.6, 6 runs (100 atoms): 751 to 1,426 s each on 4 vCPUs (AMD EPYC, Intel Xeon).", "r²SCAN+rVV10 relaxation in VASP, 6 runs (100 atoms): 514 to 2,196 s each on 16 vCPUs (AMD EPYC, Intel Xeon).", "r²SCAN response to a field in VASP, 4 runs (100 atoms): 2,437 to 5,167 s each on 16 vCPUs (AMD EPYC).", "r²SCAN+rVV10 force constants in VASP, with no result: 458 s on 16 vCPUs (AMD EPYC).", "r²SCAN+rVV10 elastic constants in VASP, 6 runs (100 atoms): 702 to 1,389 s each on 16 vCPUs (AMD EPYC, Intel Xeon).", "HSE06 levels in VASP, 4 runs (100 atoms): 188 to 269 s each on 16 vCPUs (AMD EPYC).", "r²SCAN optical spectrum in VASP, 4 runs (100 atoms): 478 to 780 s each on 16 vCPUs (AMD EPYC, Intel Xeon).", "r²SCAN+rVV10 force constants in VASP, 3 runs (100 atoms): 603 to 809 s each on 16 vCPUs (AMD EPYC)."]}